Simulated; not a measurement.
{"formula": "MgCrB14", "space_group": "Imma", "property": "electric field gradients and quadrupole couplings", "method": {"name": "r²SCAN", "program": "dft", "known_error": "In our tests on 74 crystals, none a known magnet or with a U, 83 quadrupole couplings lay typically 10% from the measured ones, but small ones can be far off, and in four salts with nearly degenerate d orbitals Fe's Mössbauer splittings were mostly 1.6 to 3 times too large."}, "notes": ["The gradients are for atoms at rest. Vzz is the tensor's principal value of largest size. A coupling is the size of eQVzz/h, for the isotope's tabulated quadrupole moment Q (Stone, IAEA, INDC(NDS)-0833, 2021). A site's number counts its element's sites in the structure's order.", "The gradients are those of the magnetic state, whose order, uneven filling of the orbitals or slight distortion can give a site a gradient or an asymmetry that the structure's symmetry forbids. Where it makes a site's atoms differ, the largest is given. An NQR line leaves out the hyperfine field of that order, which would split it.", "The remaining notes are on the crystal's structure and ground state.", "r²SCAN puts the magnetic metals Cr, Fe and Co too low in energy beside many of their compounds, so one that has been made can seem unstable, most of all where that element is among its competing phases.", "r²SCAN can give a metal moments that are too large, or that the real one lacks, and can choose the wrong order."], "caution": "Some of these results are doubtful; see the notes after them.", "structure": {"cell": {"a": 5.898, "b": 10.325, "c": 8.129}, "sites": [["Mg", "4e", 0, 0.25, 0.6504], ["Cr", "4c", 0.25, 0.25, 0.25], ["B", "8h", 0, 0.0883, 0.1722], ["B", "8h", 0, 0.1476, 0.3887], ["B", "8h", 0, 0.1668, 0.9681], ["B", "16j", 0.1578, 0.0619, 0.8359], ["B", "16j", 0.247, 0.0809, 0.0448]], "relaxed_in": "r²SCAN", "starting_structure": "a calculated one from the Alexandria database"}, "values": {"sites": {"Mg": {"Vzz_1e21_V_per_m2": 1.58, "asymmetry": 0.81, "isotope": "25Mg", "quadrupole_coupling_size_MHz": 7.61, "highest_NQR_line_MHz": 2.08}, "Cr": {"Vzz_1e21_V_per_m2": -5.52, "asymmetry": 0.28, "isotope": "53Cr", "quadrupole_coupling_size_MHz": 20.0, "highest_NQR_line_MHz": 10.1}, "B1": {"Vzz_1e21_V_per_m2": 0.33, "asymmetry": 0.56, "Vzz_axis": "at 77° to its shortest bond (to B)", "isotope": "11B", "quadrupole_coupling_size_MHz": 0.323, "highest_NQR_line_MHz": 0.17}, "B2": {"Vzz_1e21_V_per_m2": 1.26, "asymmetry": 0.68, "Vzz_axis": "at 79° to its shortest bond (to B)", "isotope": "11B", "quadrupole_coupling_size_MHz": 1.24, "highest_NQR_line_MHz": 0.664}, "B3": {"Vzz_1e21_V_per_m2": -1.31, "asymmetry": 0.22, "Vzz_axis": "along b (towards a neighbouring B)", "isotope": "11B", "quadrupole_coupling_size_MHz": 1.28, "highest_NQR_line_MHz": 0.646}, "B4": {"Vzz_1e21_V_per_m2": -0.81, "asymmetry": 0.27, "Vzz_axis": "towards a neighbouring B", "isotope": "11B", "quadrupole_coupling_size_MHz": 0.793, "highest_NQR_line_MHz": 0.401}, "B5": {"Vzz_1e21_V_per_m2": -0.91, "asymmetry": 0.4, "Vzz_axis": "towards a neighbouring B", "isotope": "11B", "quadrupole_coupling_size_MHz": 0.893, "highest_NQR_line_MHz": 0.458}}}, "ground_state": {"method": "r²SCAN", "program": "dft", "energy_above_hull_meV_per_atom": 68, "magnetic_order": "antiferromagnetic"}, "notes_on_the_results": {"notes": ["By Löwdin's projections, B2's p orbital along the axis of Vzz holds 0.79 electrons, and the two across it 0.95 each on average; B3's p orbital along the axis of Vzz holds 0.94 electrons, and the two across it 0.77 each on average; B5's p orbital along the axis of Vzz holds 0.88 electrons, and the two across it 0.76 each on average. These counts move charge from anions to cations, so they compare only between sites with like neighbours, and to about 0.03 electron. In our tests an imbalance of under 0.2 electron followed the gradient poorly.", "At Mg and Cr, a coarser mesh of k-points may change the gradient by up to a quarter, or by 0.04 × 10²¹ V/m² where it is small.", "Where the asymmetry is near 1, Vzz's sign and axis say little."]}, "run_times": {"this_property": ["r²SCAN single point with electric field gradients, 2 runs (32 atoms, spin-polarised): 22 s (240 k-points) and 29 s (500 k-points) on 16 vCPUs (AMD EPYC).", "r²SCAN single point (32 atoms, 360 k-points, spin-polarised): 56 s on 16 vCPUs (AMD EPYC).", "Together these used 29 vCPU-minutes."]}}